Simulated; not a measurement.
{"formula": "Pb5(PO4)3Cl", "space_group": "P6_3/m", "property": "the electronic and static permittivities, Born charges and optical vibrations at Γ", "method": {"name": "the dielectric response, starting from the crystal as relaxed in revPBE+D3", "program": "our DFT code", "run_in": "revPBE+D3", "as_run": ["Our DFT code calculated the response to a field and the vibrations at Γ by perturbation theory in revPBE+D3, for the relaxed crystal."], "by_quantity": ["birefringence: revPBE+D3, of the electrons alone, at long wavelengths; in size", "refractive index: revPBE+D3, of the electrons alone, at long wavelengths"], "in_general": "Perturbation theory gives the electronic permittivity and, except in most magnets, the Born charges. Where it can't take the ground state's functional, another stands in. Harmonic vibrations give the ions' part. Against measurements, r²SCAN's electronic permittivity was typically 5% off (HSE06's 2%), at worst 31% high or 66% low, and the top frequency 3%. Across 120 crystals, r²SCAN's static permittivity was typically 4% off below 20, and 21% above. Our DFT code gives the electrons' response and force constants. A repeat uses VASP. Our own scripts take slopes where runs give only forces or Berry phases, impose symmetry and sum rules, find the modes, and apply Gonze and Lee's formulas."}, "notes": ["Our DFT code calculated the response to a field and the vibrations at Γ by perturbation theory in revPBE+D3, for the relaxed crystal."], "structure": {"cell": {"a": 10.058, "c": 7.335}, "sites": [["Pb", "4f", "1/3", "2/3", 0.003], ["Pb", "6h", 0.2527, 0.0049, 0.25], ["P", "6h", 0.4081, 0.3762, 0.25], ["O", "6h", 0.1451, 0.6625, 0.25], ["O", "6h", 0.5259, 0.115, 0.25], ["O", "12i", 0.0895, 0.36, 0.5784], ["Cl", "2b", 0, 0, 0]], "relaxed_in": "revPBE+D3", "starting_structure": "a measured one from the Crystallography Open Database"}, "values": {"electronic_permittivity": 4.35, "static_permittivity": 46.7, "refractive_index": 2.086, "birefringence": 0.004, "lowest_optical_vibration_at_Γ_in_cm⁻¹": 25, "highest_vibration_at_Γ_without_the_longitudinal_shift_in_cm⁻¹": 1038, "highest_vibration_at_Γ_with_the_longitudinal_shift_in_cm⁻¹": 1038}, "notes_on_the_results": {"notes": ["Electronic permittivity ε∞, with the ions held: 4.35 in the plane of a and b and 4.36 along c, with a mean of 4.35. Well below the gap and above the vibrations, the mean gives a refractive index of 2.086, and the birefringence is 0.004, with the higher index for a field along c.", "Born charges in e, as means over directions, with their range over an element's sites: Pb +3.47 to +3.49, P +3.65, O −2.32 to −2.17, Cl −1.84.", "Static permittivity, with the ions free and the cell held: 24.8 in the plane of a and b and 90.4 along c, with a mean of 46.7. Of the 42.4 that the ions add to the mean, 18.7 comes from the vibration at 29 cm⁻¹ (kinetic energy 73% Pb and 20% O), 8.38 from that at 71 cm⁻¹ (43% Pb, 42% O and 14% P) and 6.94 from that at 108 cm⁻¹ (40% Pb, 39% O, 11% P and 10% Cl). The polar vibrations' mean frequency, weighted by what each adds and taken over inverse squares, is 41 cm⁻¹.", "Optical vibrations at Γ, without the longitudinal shift, run from 25 to 1038 cm⁻¹, and number 123. The lowest one's kinetic energy is 90% Pb, and the highest one's 55% O and 44% P. With the field that a long polar wave brings, the polar vibrations reach 1036 cm⁻¹ at most, so the highest frequency is still the 1038 of one that isn't polar."]}, "run_times": {"this_calculation": ["Our DFT code, revPBE+D3 DFPT Γ-point phonons, permittivity and Born charges with their ground state (42 atoms, 3×3×3 k-mesh, further k-points of its own for the field's response): 2.9 min on 16 vCPUs (Intel Xeon).", "Our DFT code, revPBE+D3 DFPT Γ-point phonons with their ground state (42 atoms, 80 k-points): 3.5 min on 16 vCPUs (AMD EPYC).", "Together these used 1.7 vCPU-hours."]}}